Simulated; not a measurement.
{"formula": "NaMgCl3", "space_group": "R-3", "property": "spin–orbit splittings at the band edges", "method": {"name": "r²SCAN with spin–orbit coupling", "program": "dft", "known_error": "In our tests on 11 semiconductors with no atom heavier than tellurium, r²SCAN's split-off energies were typically 5% under the measured ones (in Carrier and Wei, arXiv:cond-mat/0403409), while its gaps are usually too narrow, and its spin splittings have had only one test against measurement (Sakano et al., arXiv:1205.3005)."}, "notes": ["The bands, and so the gap, were made self-consistent with spin–orbit coupling, with no atom moved.", "The crystal has an inversion, which with time reversal keeps every level twofold, so no band's spins are split.", "The remaining notes are on the crystal's structure and ground state.", "The gap of a halide in r²SCAN is typically 25 to 35% too narrow, by our tests."], "caution": "The crystal's structure or ground state is in some doubt; see the notes after the results.", "values": {"r²SCAN_gap_without_the_coupling_eV": 6.21, "r²SCAN_gap_with_the_coupling_eV": 6.18, "valence_top_at": "Γ", "conduction_bottom_at": "Γ", "valence_spin_splitting_meV": 0, "valence_spin_splitting_coefficient_α_eV_Å": 0, "conduction_spin_splitting_meV": 0, "conduction_spin_splitting_coefficient_α_eV_Å": 0}, "structure": {"cell": {"a": 6.514, "c": 18.583}, "sites": [["Na", "6c", 0, 0, 0.147], ["Mg", "6c", 0, 0, 0.3393], ["Cl", "18f", 0.0096, 0.3715, 0.9233]], "relaxed_in": "r²SCAN", "starting_structure": "a calculated one from the Materials Cloud three-dimensional crystals database, as copied in the data set Massive Atomic Diversity"}, "ground_state": {"method": "r²SCAN", "program": "dft", "energy_above_hull_meV_per_atom": 6, "magnetic_order": "none"}, "notes_on_the_results": {"notes": ["Without the coupling, neither edge is a threefold level that lies clear of the other bands, so no split-off energy is given.", "The remaining notes are on the crystal's structure and ground state.", "Only estimates put some other structures of this formula higher, so one may still be lower. They rest partly on a stored DFT result in the DFT code's r²SCAN+rVV10, shifted by a fit to the scale of the DFT code's r²SCAN, and partly on structures that a learned potential relaxed, and DFT didn't."]}, "run_times": {"this_property": ["r²SCAN+SOC single point with band energies (10 atoms, 50 k-points, with a search for the band edges over many further k-points): 6 s on 16 vCPUs (AMD EPYC)."]}}